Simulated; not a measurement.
{"formula": "Pd2Si", "space_group": "P-62m", "property": "optical response and colour of a metal", "method": {"name": "r²SCAN", "program": "dft", "known_error": "In our tests on 21 metals, its reflectance near 633 nm missed the measured one by 4 percentage points in the median, but by 19 to 28 in copper, TiN and AuAl₂, and in an earlier test by 38 in VN."}, "notes": ["The spectrum is that of independent particles, without local fields or spin–orbit coupling. The free electrons' damping isn't calculated, but taken as 0.1 eV. The transitions between bands are smeared by 0.1 eV, and their lifetimes, which would smooth peaks and dips, are left out.", "A reflectance is a flat surface's at normal incidence, and the colour is that of its mirror reflection in daylight. They and ε are means over polarisations. The film is free-standing and has that mean ε, and the sunlight is AM1.5G. The sphere is far smaller than the wavelength, and a value for a range is a mean over photon energy.", "The lowest plasmon is taken as the first energy at which ε₁ rises through zero with an ε₂ under 2, or under 5 if that zero is sharp. The strongest peak of energy loss can lie far higher. Over 8 eV ε₁ often grazes zero, so the plasmon can be many eV wide, and another zero could have counted. Its energy hasn't been tested against measurement."], "structure": {"cell": {"a": 6.464, "c": 3.509}, "sites": [["Pd", "3f", 0.3937, 0, 0], ["Pd", "3g", 0.7354, 0, 0.5], ["Si", "1a", 0, 0, 0], ["Si", "2d", "1/3", "2/3", 0.5]], "relaxed_in": "r²SCAN", "starting_structure": "a measured one from the Crystallography Open Database"}, "values": {"unscreened_plasma_energy_of_free_electrons_eV": 4.51, "least_unscreened_plasma_energy_over_polarisations_eV": 4.22, "polarisation_of_plasmon_and_onset": "along c", "lowest_plasmon_eV": 16.4, "interband_onset_eV": null, "reflectance_percent": {"450 nm": 57, "550 nm": 50, "633 nm": 51, "650 nm": 50}, "permittivity_at_633_nm": {"ε1": 5.7, "ε2": 20}, "interband_ε2": {"0.5 eV": 13, "0.75 eV": 22, "1 eV": 16, "1.25 eV": 18, "1.5 eV": 23, "2 eV": 20, "3 eV": 14, "5 eV": 7.4}, "colour_CIELAB": {"L*": 77, "a*": 0, "b*": -5, "C*": 5}, "sunlight_absorbed_by_an_opaque_piece_percent": 46, "daylight_through_a_10_nm_film_percent": 21, "width_of_hyperbolic_range_eV": 0.0, "absorption_of_a_small_sphere_in_water_um2_per_um3": {"400 to 700 nm": 13, "700 to 1350 nm": 5.8}, "mean_interband_ε2_from_800_to_2500_nm": 19}, "measured": ["Measured: plasma energy 2.8 eV (Drude fit to optical constants)."], "ground_state": {"method": "r²SCAN", "program": "dft", "energy_above_hull_meV_per_atom": 0, "magnetic_order": "none"}, "notes_on_the_results": {"notes": ["The free electrons' plasma energy is 4.51 eV (4.2 across c and 5.0 along c). The plasmon is given for light polarised along c, where the crystal conducts best. That polarisation's ε₁ first rises through zero at 1.08 eV, but with an ε₂ of 7.8 that is too damped to count as a plasmon. The lowest zero that is sharp, or has little loss, is the plasmon at 16.40 eV.", "Up to 8 eV, the mean ε₂ of the transitions between bands has local peaks of 22 at 0.8 eV, 23 at 1.5 eV and 25 at 2.4 eV. For light polarised along c, the ε₂ of the transitions between bands is already over 1 at 0.3 eV, the lowest energy that is looked at, so no onset is given. A clear window, in which it stays under 1 just above the plasmon, is looked for only where the plasmon lies under 5 eV.", "At 633 nm, depending on the polarisation, it reflects 48% across c and 55% along c, a contrast of 7 points.", "Between 0.5 and 5 eV, a small sphere of it in water absorbs with its most prominent peak at 1.04 eV, where its cross-section for each volume is 8.0 μm² per μm³ and ε is −3.0 + 7.5i for the polarisation that absorbs most. By 5 eV that cross-section has risen further, to 57. The sphere's plasmon needs ε₁ near −3.5 and a small ε₂.", "From 5.06 eV to 5.65 eV, ε₁ is negative for one polarisation and positive for another, and that is the widest of several such stretches. But to count as hyperbolic it has to be larger in size than ε₂ in both, and no such range is 0.05 eV wide. Within that stretch it comes nearest at 5.28 eV, where ε is −0.34 + 7.1i across c and 0.87 + 7.2i along c."]}, "run_times": {"this_property": ["r²SCAN single point with independent-particle optics (9 atoms, 588 k-points, 70 empty bands): 16 min on 4 vCPUs (AMD EPYC)."]}}